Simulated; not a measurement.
{"formula": "CoGa2Al", "space_group": "Cmcm", "property": "optical response and colour of a metal", "method": {"name": "r²SCAN", "program": "dft", "known_error": "In our tests on 21 metals, its reflectance near 633 nm missed the measured one by 4 percentage points in the median, but by 19 to 28 in copper, TiN and AuAl₂, and in an earlier test by 38 in VN."}, "notes": ["The spectrum is that of independent particles, without local fields or spin–orbit coupling. The free electrons' damping isn't calculated, but taken as 0.1 eV. The transitions between bands are smeared by 0.1 eV, and their lifetimes, which would smooth peaks and dips, are left out.", "A reflectance is a flat surface's at normal incidence, and the colour is that of its mirror reflection in daylight. They and ε are means over polarisations. The film is free-standing and has that mean ε, and the sunlight is AM1.5G. The sphere is far smaller than the wavelength, and a value for a range is a mean over photon energy.", "These are the figures of the magnetic order that is given, and can change much with that order. The plasma energy and colour can be far off if the moments are false.", "The lowest plasmon is taken as the first energy at which ε₁ rises through zero with an ε₂ under 2, or under 5 if that zero is sharp. The strongest peak of energy loss can lie far higher. Over 8 eV ε₁ often grazes zero, so the plasmon can be many eV wide, and another zero could have counted. Its energy hasn't been tested against measurement.", "The remaining notes are on the crystal's structure and ground state.", "r²SCAN puts the magnetic metals Cr, Fe and Co too low in energy beside many of their compounds, so one that has been made can seem unstable, most of all where that element is among its competing phases.", "r²SCAN can give a metal moments that are too large, or that the real one lacks, and can choose the wrong order."], "structure": {"cell": {"a": 3.064, "b": 9.016, "c": 8.043}, "sites": [["Co", "4c", 0, 0.235, 0.25], ["Ga", "8f", 0, 0.3619, 0.5395], ["Al", "4c", 0, 0.9522, 0.25]], "relaxed_in": "r²SCAN", "starting_structure": "a calculated one from the Alexandria database"}, "values": {"unscreened_plasma_energy_of_free_electrons_eV": 3.57, "least_unscreened_plasma_energy_over_polarisations_eV": 3.48, "polarisation_of_plasmon_and_onset": "none, as they are those of the mean ε", "lowest_plasmon_eV": 16.45, "interband_onset_eV": null, "reflectance_percent": {"450 nm": 55, "550 nm": 54, "633 nm": 54, "650 nm": 55}, "permittivity_at_633_nm": {"ε1": 14, "ε2": 29}, "interband_ε2": {"0.5 eV": 37, "0.75 eV": 38, "1 eV": 19, "1.25 eV": 29, "1.5 eV": 20, "2 eV": 28, "3 eV": 28, "5 eV": 12}, "colour_CIELAB": {"L*": 79, "a*": 0, "b*": -1, "C*": 1}, "sunlight_absorbed_by_an_opaque_piece_percent": 45, "daylight_through_a_10_nm_film_percent": 15, "width_of_hyperbolic_range_eV": 0.0, "absorption_of_a_small_sphere_in_water_um2_per_um3": {"400 to 700 nm": 7.3, "700 to 1350 nm": 3.6}, "mean_interband_ε2_from_800_to_2500_nm": 29}, "ground_state": {"method": "r²SCAN", "program": "dft", "energy_above_hull_meV_per_atom": 87, "magnetic_order": "antiferromagnetic"}, "notes_on_the_results": {"notes": ["The free electrons' plasma energy is 3.57 eV (3.5 along a, 3.7 along b and 3.5 along c). The mean ε₁ first rises through zero at 0.46 eV, but with an ε₂ of 45 that is too damped to count as a plasmon. The lowest zero that is sharp, or has little loss, is the plasmon at 16.45 eV.", "Up to 8 eV, the mean ε₂ of the transitions between bands has local peaks of 45 at 0.6 eV, 30 at 1.2 eV and 32 at 3.3 eV. It is already over 1 at 0.3 eV, the lowest energy that is looked at, so no onset is given. A clear window, in which it stays under 1 just above the plasmon, is looked for only where the plasmon lies under 5 eV.", "At 633 nm, by axis, ε is 17 + 28i along a, 14 + 38i along b and 12 + 21i along c. Depending on the polarisation, it reflects 54% along a, 60% along b and 49% along c, a contrast of 10 points by the unrounded values.", "The absorption of a small sphere of it in water has no strong, clear peak between 0.5 and 5 eV, but rises to 29 μm² per μm³ by 5 eV. The sphere's plasmon needs ε₁ near −3.5 and a small ε₂.", "From 0.42 eV to 0.99 eV, ε₁ is negative for one polarisation and positive for another, and that is the widest of several such stretches. But to count as hyperbolic it has to be larger in size than ε₂ in both, and no such range is 0.05 eV wide. Within that stretch it comes nearest at 0.88 eV, where ε is 13 + 14i along a, 10 + 22i along b and −13 + 36i along c."]}, "run_times": {"this_property": ["r²SCAN single point with independent-particle optics (8 atoms, 768 k-points, 45 empty bands, spin-polarised): 14 min on 16 vCPUs (AMD EPYC)."]}}